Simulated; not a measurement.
{"formula": "GeSCl", "space_group": "Cm", "property": "effective masses", "method": {"name": "r²SCAN+rVV10 without spin–orbit coupling or phonons, as the bare bands' conductivity masses, averaged over each edge's carriers at 300 K", "program": "The DFT code and BoltzTraP2 26.3.1", "known_error": "In our tests against HSE06 with spin–orbit coupling, r²SCAN's mean masses were 8% off for the electrons of 12 semiconductors and 13% off for the holes of nine, which were mostly too light."}, "notes": ["A carrier's mass is the harmonic mean over directions.", "The distance to the next band is the least at one k-point, among the states within 0.1 eV of the edge.", "Coordinates of k are in the reciprocal axes of the conventional cell.", "The remaining notes are on the crystal's structure and ground state.", "The gap in r²SCAN+rVV10 is typically 20 to 30% too narrow, by our tests."], "structure": {"cell": {"a": 12.937, "b": 3.519, "c": 7.007, "beta": 95.69}, "sites": [["Ge", "2a", 0, 0, 0], ["Ge", "2a", 0.2806, 0, 0.788], ["S", "2a", 0.372, 0, 0.0734], ["S", "2a", 0.6733, 0, 0.7512], ["Cl", "2a", 0.0791, 0, 0.2943], ["Cl", "2a", 0.3871, 0, 0.5725]], "relaxed_in": "r²SCAN+rVV10", "starting_structure": "a calculated one from the Alexandria database"}, "values": {"electron_mass_mₑ": 0.5, "electron_masses_by_direction_mₑ": {"along b": 0.18, "at 2° from [101]": 2.4, "at 26° from c": 5.5}, "electron_density_of_states_mass_mₑ": 1.4, "effective_density_of_conduction_states_at_300_K_per_cm3": 4e+19, "conduction_bottom_at": "Γ", "distance_to_the_next_conduction_band_eV": 1.62, "hole_mass_mₑ": 1.4, "hole_masses_by_direction_mₑ": {"along b": 1.1, "at 14° from a": 1.1, "at 14° from the normal to the ab plane": 3.3}, "hole_density_of_states_mass_mₑ": 2.4, "effective_density_of_valence_states_at_300_K_per_cm3": 9.1e+19, "valence_top_at": "near k = (0, 0.14, 0.5)", "distance_to_the_next_valence_band_eV": 0.77}, "ground_state": {"method": "r²SCAN+rVV10", "program": "dft", "energy_above_hull_meV_per_atom": 48, "magnetic_order": "none"}, "run_times": {"this_property": ["r²SCAN+rVV10 single point with band energies (6 atoms, 80 k-points, bands at 112 k-points): 24 s on 4 vCPUs (Intel Xeon).", "r²SCAN+rVV10 single point with band energies, 4 runs (6 atoms, 80 k-points): from 9 s (bands at 286 k-points) to 13 s (bands at 320 k-points) on 16 vCPUs (Intel Xeon), summing to 42 s.", "BoltzTraP2, band interpolation and Boltzmann transport (6 atoms, 2 bands, 614 irreducible k-points): 11 s on 4 vCPUs (AMD EPYC).", "Together these used 14 vCPU-minutes."]}}